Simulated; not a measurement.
{"formula": "SrMgZnF6", "space_group": "P-31c", "property": "point defect", "of": {"defect": "Al on Mg's site"}, "method": {"name": "r²SCAN supercell at one k-point, searched from several starting structures in PBEsol, corrected for its size, and set against HSE06's band edges", "program": "VASP 6.6.1, with our DFT code for the band edges and the permittivity, and pydefect 0.10.1 for the correction"}, "notes": ["Charges from +1 to −1 were calculated, in a supercell of 72 atoms whose images lie 10.4 Å apart. There, at one mean-value k-point, away from Γ, VASP relaxed nine defect structures with PBEsol, and then, with r²SCAN, the best at each charge that the defect held. A relaxation stops, often at its first step in the second functional, once it is predicted to gain under 4 meV more in the first or 8 meV in the second, and that gain is counted. One that runs out of steps may have up to 50 meV left. The size correction (after Kumagai and Oba) uses a static permittivity of 6.3 to 7.4 by axis.", "Only the nearest neighbours are listed, so longer bonds may be left out.", "The remaining notes are on the crystal's structure and ground state.", "The gap of a halide in r²SCAN is typically 25 to 35% too narrow, by our tests."], "caution": "Some of these results are doubtful; see the notes after them.", "values": {"stable_charges": null, "transition_levels": null, "formation_energy_with_fermi_level_at_valence_band_top_eV": null, "formation_energy_with_fermi_level_in_mid_gap_eV": null}, "structure": {"cell": {"a": 5.268, "c": 10.397}, "sites": [["Sr", "2b", 0, 0, 0], ["Mg", "2c", "1/3", "2/3", 0.25], ["Zn", "2d", "2/3", "1/3", 0.25], ["F", "12i", 0.0065, 0.3696, 0.1439]], "relaxed_in": "r²SCAN", "starting_structure": "a calculated one from the Alexandria database"}, "ground_state": {"method": "r²SCAN", "program": "our DFT code", "energy_above_hull_meV_per_atom": 17, "magnetic_order": "none"}, "notes_on_the_results": {"notes": ["The band edges are HSE06's, by our DFT code, 7.9 eV apart. Aligned by the mean electrostatic potential, HSE06's valence-band top lies 1.34 eV below r²SCAN's, and its conduction-band bottom 0.42 eV above r²SCAN's, whose gap is 6.10 eV with the supercell's settings. Unless it is said below, a deep level stays put while those edges move, so its depth changes by that edge's shift.", "The defect's levels aren't settled, since at a charge of −1 the whole cell rearranged. Started from the same rearrangement, the perfect supercell gains nothing that matters in PBEsol, so the rearrangement is the defect's own, and reaches too far for this cell.", "The study goes on without counting those runs of the defect, so none of the numbers below is settled. As the Fermi level rises through the gap, the defect's charge goes from +1 to 0. (+1/0) lies 6.16 eV above the valence-band top and 1.70 eV below the conduction-band bottom: its electron traps itself on a single Zn (one with 6 F neighbours). That comes from the closed shell's own orbital, counted from the band edge, which avoids the self-interaction that spreads such a carrier. This level moves with that edge, so HSE06's shift is no part of its depth.", "At a charge of +1, it has 6 F at 1.82 Å, where Mg had 6 F at 1.98 Å. At a charge of 0 the defect has the trapped electron. 59% of its orbital is on one Zn, with 14% in all on two F nearby. The Zn's 6 bonds to F, of 2.00 to 2.12 Å, lengthen by between 0.13 and 0.37 Å.", "Formation energy, not settled: −0.65 eV with the Fermi level in mid-gap (−4.58 eV at the valence-band top and 1.58 eV at the conduction-band bottom), under the conditions of growth that favour the defect most, with chemical potentials, counted from the elements at 0 K, of −4.01 eV for Al and −3.73 eV for Mg, in equilibrium with elemental Zn, solid MgF₂ from the Materials Project, solid SrF₂ from the Materials Project, solid ZnF₂ from the Materials Project and solid SrAlF₅ from the Materials Project. Where the energy is below zero, the defect would form until it had moved the Fermi level. These energies put the crystal 17 meV per atom above its competing phases of other formulas, which is within the functional's error, so it is taken as level with them, which narrows the chemical potentials' range or fixes them.", "At a charge of 0 the defect can capture a hole from the valence-band top, which frees 6.16 eV. Its luminescence isn't settled, since its levels aren't, so these numbers are only for information. The atoms then move, by 3.7 amu^½ Å in mass-weighted distance, and give 2.37 eV to phonons, so the emission peaks at 3.79 eV. Of that relaxation, 0.58 eV is the correction for the cell's size, mostly for the ions' polarisation beyond it. The motion and its forces are only those within the cell. By the forces that set off that motion, the phonons' mean energy is 42 meV, and so the Huang–Rhys factor is 56. That makes the band 0.75 eV wide at half its height in the cold, and 0.91 eV at 300 K. The two states' parabolas cross 1.5 eV up, which is the classical barrier to capture without light. Any error in HSE06's gap passes into these energies.", "At a charge of −1 at least one starting structure didn't settle, or rearranged the whole cell, and is left out.", "These further numbers aren't settled. A state at a charge of −1 isn't counted, since the whole cell rearranged. If it is counted, then by r²SCAN's own states, at +1, 0 and −1, without the trapped one, (+1/−1) lies 1.34 eV below the conduction-band bottom."], "on_the_method": {"known_error": "Twenty donors' levels were 0.15 eV from measured ones on average, but the seven deeper than 0.1 eV were 0.4 off and the worst 1.4; formation energies were 0.5 eV off for Schottky and Frenkel pairs, nearly all in halides, and a like calculation of neutral oxygen vacancies was 0.8 eV off."}}, "run_times": {"this_property": ["Our DFT code, r²SCAN single point (18 atoms, 48 k-points): 7 s on 4 vCPUs (Intel Xeon).", "Our DFT code, HSE06 single point with band energies (18 atoms, 32 k-points, bands at 1 k-point): 26 s on 16 vCPUs (AMD EPYC).", "Our DFT code, r²SCAN single point with band energies (18 atoms, 75 k-points, bands at 4 k-points): 9 s on 4 vCPUs (Intel Xeon).", "Our DFT code, r²SCAN DFPT Γ-point phonons, permittivity and Born charges with their ground state (18 atoms, 48 k-points, further k-points of its own for the field's response): 34 s on 16 vCPUs (AMD EPYC).", "pydefect, finite-size charge corrections, 14 runs: 2 to 4 s each on 4 vCPUs (AMD EPYC), summing to 49 s.", "Its runs, timed or not, include those on the perfect crystal, and any on an element, but not those behind its hull of competing phases."]}}